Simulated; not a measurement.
{"fragment": "CH3NCH2", "formula": "C2H5N", "face": "IrSi(011)", "about": "Part of a network of reactions for the thermal atomic layer deposition of IrSi on itself. The slab was cut from the crystal at rev-vdW-DF2's lattice (a = 5.556, b = 3.295, c = 6.265 Å), and is 7.4 Å thick, with its lowest 50% of atoms held and Si outermost. In rev-vdW-DF2 it had the lowest surface energy, by only 1 to 3%, of 38 endings of 9 low-index faces that aren't polar, each in its smallest cell, at chemical potentials midway between those of the film's equilibria with its two neighbouring solids. In rev-vdW-DF2's tests of this slab with Cl, CO and an adatom, a finer k-mesh than the energies' moved an energy of adsorption by up to 0.03 eV (1.6%), and more held layers by 0.07 eV (4.1%), where the percentages are of those energies' mean size.", "method": "Plane-wave PAW DFT. rev-vdW-DF2 made the structures and vibrations, from starts that learned potentials proposed, and r²SCAN+rVV10, optB88-vdW and RPBE are single points on those structures. optB88-vdW is close kin to rev-vdW-DF2, so their agreement shows little, and RPBE has no dispersion, so it binds large fragments too weakly. A star marks what is adsorbed. Each fragment is alone in its cell on a clean face, where a film that grows is crowded and rough. Energies are electronic, with no zero-point energy unless they say so. The slab is Ir48Si48, with its lowest 48 atoms held, in a cell of 1.57 nm² by 25 Å, with a dipole correction. Its k-mesh is 2×2 shifted for structures and 2×2 shifted for energies, which are extrapolated from a Gaussian smearing of 0.2 eV. Each energy had a search for lower electronic states. rev-vdW-DF2's also tested for a magnet, and the other methods have spin only where it found one. Free molecules and solids were relaxed in rev-vdW-DF2 too, in cells and meshes of their own, and each method has one cutoff for them and the slab. Atoms count as bonded within 1.22 times the sum of their covalent radii plus 0.1 Å, and hollows of different stacking aren't told apart. Wavenumbers are with the slab held still, so by the reduced mass the stretch of a bond to one of its atoms is too low, by up to about half where that atom is much the lighter.", "search": "The learned potential PET-MAD relaxed 112 starts, which were made by docking it at random sites. It then tried 64 changes to the lowest. Another learned potential relaxed 144 more starts. DFT relaxed 5 of the proposed structures.", "known_errors": ["Against 9 binding energies of H, O and small molecules on Ru, Rh and Ir, derived from measurements, the mean absolute error was 0.33 eV (29% of the mean size) in rev-vdW-DF2, 0.49 (43%) in r²SCAN+rVV10, 0.33 (29%) in optB88-vdW and 0.29 (25%) in RPBE. In rev-vdW-DF2, all of them were too strong. RPBE's error is mostly that of NH₃ and two alkanes, which it binds too weakly or not at all. In rev-vdW-DF2, 7 differences between them of over 0.2 eV (0.61 on average) were 25% off, and 100% had the right sign. So rev-vdW-DF2 missed our pass mark (0.2 eV and 25%, with differences under 50% off and 85% right in sign). Trends between faces are barely tested. No measured case had a halogen, a precursor or a large ligand, or was on Mo or a compound.", "A random 75 early fragments were searched again, about three times as hard and from another seed. In rev-vdW-DF2 that found a state over 0.1 eV lower (3% of a mean formation energy) in 6 of them, by at most 0.8 eV. The larger ones among them had had about 50 to 65 starts on PET-MAD, where later ones have 112."], "adsorption_energy_eV": {"reaction": "CH3NCH2(g) → CH3NCH2*", "rev-vdW-DF2": -1.71, "r²SCAN+rVV10": -2.0, "optB88-vdW": -1.64, "RPBE": -0.85, "range": "1.15 eV, 74% of their mean size (0.36 eV without RPBE)", "signs": "agree"}, "formation_energy_eV": {"reaction": "2 CH4(g) + NH3(g) → CH3NCH2* + 3 H2(g)", "rev-vdW-DF2": 1.4, "r²SCAN+rVV10": 1.49, "optB88-vdW": 1.41, "RPBE": 2.47, "range": "1.07 eV, 63% of their mean size (0.09 eV without RPBE)", "signs": "agree"}, "desorption": {"about": "Whole, by detailed balance with an ideal gas, assuming that every collision sticks with no barrier, on 15 sites a nm². It may react sooner. The adsorbate's atoms vibrate harmonically on a rigid slab, with imaginary modes and those under 50 cm⁻¹ raised to that, which understates the entropy of what is loosely bound.", "°C": [200, 300, 400], "rev-vdW-DF2_zero_point_change_on_adsorbing_eV": 0.05, "free_energy_of_adsorption_at_10_Pa_eV": {"rev-vdW-DF2": [-0.38, -0.11, 0.15], "r²SCAN+rVV10": [-0.67, -0.41, -0.14], "optB88-vdW": [-0.32, -0.05, 0.21], "RPBE": [0.48, 0.74, 1.01]}, "log10_rate_constant_per_s": {"rev-vdW-DF2": [0.0, 3.0, 5.1], "r²SCAN+rVV10": [-3.1, 0.5, 2.9], "optB88-vdW": [0.7, 3.6, 5.6], "RPBE": [9.2, 10.6, 11.6], "range": [12.3, 10.1, 8.7], "range_without_RPBE": [3.8, 3.1, 2.7]}}, "in_rev-vdW-DF2": {"bonded": "C to 1 Ir; N to 1 Si", "bonds_to_the_slab_Å": {"C1–Ir(s)": [2.17], "N4–Si(s)": [1.72]}, "own_bonds_Å": {"C1–H2": 1.12, "C1–H3": 1.1, "C1–N4": 1.45, "N4–C5": 1.45, "C5–H6": 1.1, "C5–H7": 1.11, "C5–H8": 1.1}, "bader_charge_e": -0.8, "bader_charges_e": {"C1": 0.2, "H2": 0.0, "H3": 0.01, "N4": -1.41, "C5": 0.36, "H6": 0.02, "H7": 0.01, "H8": 0.01}, "work_function_eV": {"clean": 4.95, "with_it": 4.68}, "d_band_centre_of_the_bonded_atoms_when_clean_eV": -2.08, "largest_move_of_a_slab_atom_Å": 0.19, "wavenumbers_cm-1": "62 144 150 172 247 295 470 601 696 934 1070 1091 1118 1170 1210 1391 1408 1423 1450 2763 2883 2905 2945 3005", "poses_and_their_eV_above_it_on_the_structures_mesh": [["C to 1 Ir; N to 1 Si", 0.0], ["C to 1 Ir; N to 1 Si", 0.06], ["C to 1 Si; N to 1 Ir and 1 Si", 0.1], ["N to 1 Si", 0.11], ["N to 1 Si", 0.15]], "structure_Å": "C1 0.00 0.00 1.40; H2 -1.02 0.41 1.59; H3 0.71 0.60 2.00; N4 0.03 -1.41 1.72; C5 -0.61 -1.89 2.92; H6 -0.57 -2.98 2.96; H7 -1.68 -1.58 2.95; H8 -0.11 -1.49 3.82; Ir(s) 0.50 0.19 -0.70; Si(s) 0.27 -2.11 0.16"}, "run_times": ["a search for a fragment's poses with the learned potential PET-MAD (104 atoms): 427 s on 16 vCPUs (Intel Xeon).", "relaxations with a learned potential, and not DFT (104 atoms): 21 s on one shared H100.", "rev-vdW-DF2 relaxation of a slab, 6 runs (96 to 104 atoms): 55 to 519 s each on 16 vCPUs (AMD EPYC, Intel Xeon).", "rev-vdW-DF2 single point on a slab, with a search for lower electronic states, 3 runs (96 to 104 atoms): 29 to 478 s each on 16 vCPUs (AMD EPYC, Intel Xeon).", "r²SCAN+rVV10 single point on a slab, with a search for lower electronic states, 2 runs (96 to 104 atoms): 116 to 439 s each on 16 vCPUs (AMD EPYC, Intel Xeon).", "optB88-vdW single point on a slab, with a search for lower electronic states, 2 runs (96 to 104 atoms): 31 to 43 s each on 16 vCPUs (AMD EPYC).", "RPBE single point on a slab, with a search for lower electronic states, 2 runs (96 to 104 atoms): 21 to 127 s each on 16 vCPUs (AMD EPYC, Intel Xeon).", "rev-vdW-DF2 force constants of an adsorbate by finite differences in the DFT code, 2 runs (104 atoms): 460 to 569 s each on 16 vCPUs (AMD EPYC)."]}